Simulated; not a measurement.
{"formula": "Ti4MnFe", "space_group": "P4/mmm", "property": "magnetocrystalline anisotropy and orbital moments", "method": {"name": "r²SCAN with spin–orbit coupling, in the projected form, by second variation, summed by tetrahedra", "program": "dft", "known_error": "On 20 ferromagnetic metals in our tests, given their measured structures and orders, it had the measured easy direction for 16 and the anisotropy constant within a factor of two for 10, but another order can reverse its sign. r²SCAN has no unique form for spins that can tilt. On 60 random magnets with small cells, in the DFT code but with smearing, older PAW data and coarser k-meshes, the spin–orbit part in its multicollinear form, which we trust less, differed from the projected form's by a median of 21%, and had the other sign for 6. In the projected form, second variation came within 10% of self-consistent runs for 56 of the 58 of those that had both."}, "notes": ["The anisotropy is for 0 K, and includes the dipolar energy. We haven't tested the orbital moments against measurements.", "The remaining notes are on the crystal's structure and ground state.", "r²SCAN puts the magnetic metals Cr, Fe and Co too low in energy beside many of their compounds, so one that has been made can seem unstable, most of all where that element is among its competing phases.", "r²SCAN can give a metal moments that are too large, or that the real one lacks, and can choose the wrong order."], "values": {"anisotropy_constant_MJ_per_m3": -0.19, "anisotropy_energy_meV_per_magnetic_atom": -0.034, "easy_plane_at_right_angles_to": "c", "direction_is_clear_of_the_k_point_error": true, "field_that_turns_it_out_of_the_plane_T": 1.6, "spin_magnetisation_T": 0.29, "orbital_moments_μB": {"spins along c": {"Ti1": -0.017, "Ti2": -0.008, "Mn": 0.001, "Fe": 0.027}, "spins along a": {"Ti1": -0.016, "Ti2": -0.011, "Mn": 0.005, "Fe": 0.028}}}, "structure": {"cell": {"a": 3.037, "c": 9.611}, "sites": [["Ti", "2g", 0, 0, 0.3519], ["Ti", "2h", 0.5, 0.5, 0.1454], ["Mn", "1a", 0, 0, 0], ["Fe", "1d", 0.5, 0.5, 0.5]], "relaxed_in": "r²SCAN", "starting_structure": "a calculated one from the Alexandria database"}, "ground_state": {"method": "r²SCAN", "program": "dft", "energy_above_hull_meV_per_atom": 40, "magnetic_order": "ferrimagnetic"}, "notes_on_the_results": {"notes": ["In the calculated order, spins are opposed in all of the Fe–Ti1 pairs at 2.58 Å and in none of the Ti1–Ti1 pairs at 2.85 Å. An element's sites are numbered as they come in the structure. The real crystal's pattern can be another.", "Spin–orbit coupling is added to the collinear state by second variation. In r²SCAN the spin moments within atomic spheres are Ti1 0.86, Ti2 0.52, Mn −0.38, Fe −1.66 μB. The magnetic atoms are taken to be those of Ti1 and Fe.", "The spins lie in the plane at right angles to c. Along c they cost 0.0343 meV per magnetic atom more, so K = −0.186 MJ/m³, to within about 0.002 from the k-points and how they are summed.", "In meV per magnetic atom, the energy along a less that along c is made of −0.0245 from spin–orbit coupling in second variation with smearing, +0.0003 from removing the smearing and −0.0100 from the dipolar fields between the atoms (without a sample's shape). Half the change in each element's spin–orbit energy is Ti −0.0043, Mn +0.0009, Fe −0.0211. That splits what two elements cause together equally between them, and would add up to the first part if second order were exact.", "Orbital moments are means over a site's atoms, projected on orthogonalised (Löwdin) atomic orbitals, in second variation, and positive where parallel to the atom's spin.", "As a magnet it has no easy axis, and so no magnetic hardness.", "The dipolar part is summed over the spin density of the run without spin–orbit coupling. It leaves out each atom's field on itself, taking an atom to be all the points that lie nearest to it. With touching spheres as the atoms, it would be −0.0094 meV per magnetic atom, in place of −0.0100.", "In its projected form, r²SCAN sees the spin density only along the direction that is being tested, so a tilt of the spins away from that direction has no exchange field.", "The finest k-mesh has 3,456 points. The directions' energies are summed on it by tetrahedra, which have no smearing but converge more slowly with the k-mesh. The density, the spin and orbital moments and the elements' shares have a Gaussian smearing of 0.1 eV. The PAW data and the cutoff, of 561 eV, are the defaults of the DFT code."]}, "run_times": {"this_property": ["r²SCAN single point (6 atoms, 432 k-points, spin-polarised): 17 s on 4 vCPUs (Intel Xeon).", "NumPy and SciPy, dipolar sum over the spin density: 3 s on 4 vCPUs (Intel Xeon).", "r²SCAN single point with force-theorem magnetic anisotropy, continued from the converged state (6 atoms, 432 k-points, 3,456-point k-mesh for the non-self-consistent bands, spin-polarised): 1.7 min on 4 vCPUs (Intel Xeon).", "Together these used 8.0 vCPU-minutes."]}}